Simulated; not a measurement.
{"series": "Hf on In's site in different crystals", "what_changes": "the host, in order of its band gap", "about": "These values are gathered from the members' own records, and the series may have further members that aren't given here. A pair of members is compared in the methods that have both. The methods disagree on it if two put it in opposite orders, each by more than any stated margin, and it's otherwise too close to tell if one is within that margin. Signs are counted likewise. A percentage is null where the mean size is within the margin. Agreement between methods doesn't show that they're right.", "quantities": [{"quantity": "the donor level, at which it stops being positive, in eV below the conduction-band bottom", "methods_and_checks": ["Each member is one guest atom in a supercell at one k-point, corrected for the cell's size, and usually by a larger cell in r²SCAN, which in narrow gaps has four. With VASP its structures were searched for in PBEsol and relaxed in r²SCAN, with rVV10 where that is named. The hybrids HSE06 and DD-RSH-CAM, in our DFT code, start mainly from those and from each other's, and r²SCAN's levels are set against HSE06's band edges, so the three aren't independent. Spin–orbit coupling is left out. Where an element has several sites, members may be on different ones. A value that isn't settled is left out, and the members' own records have further doubts. On 104 measured levels r²SCAN was 14% of the gap off on average, which passed our mark. It missed on 3d metals on a site and in Ge. On 105 measured levels HSE06 was 13% of the gap off on average, which passed our mark. It missed on 3d metals on a site, on interstitials and in Ge. On 98 measured levels DD-RSH-CAM was 16% of the gap off on average, which passed our mark. It missed on 3d metals on a site, on interstitials, in Ge, on single acceptors, on interstitial hydrogen and on 3d metals. The tests of the method as it's run here weren't blind: the calculation, and our rules for which values count, were refined after results on those cases had been seen, though nothing was fitted to them. In earlier blind tests against measurement, all three passed our mark on hydrogen and missed it on single donors, and r²SCAN passed it on 3d metals and missed it on single acceptors. A level in the gap is never negative, so the tally of signs says nothing here."], "members": [{"member": "InN (P6_3mc)", "note": "A hydrogen-like model gives it in each method.", "r²SCAN": 0.01, "HSE06": 0.0, "DD-RSH-CAM": 0.0}, {"member": "InSb (F-43m)", "note": "A hydrogen-like model gives it in each method.", "r²SCAN+rVV10": 0.0, "HSE06": 0.0, "DD-RSH-CAM": 0.0}, {"member": "InAs (F-43m)", "note": "A hydrogen-like model gives it in each method.", "r²SCAN+rVV10": 0.0, "HSE06": 0.0, "DD-RSH-CAM": 0.0}, {"member": "In3AlAs4 (P-43m)", "note": "A hydrogen-like model gives it in each method.", "r²SCAN+rVV10": 0.0, "HSE06": 0.0, "DD-RSH-CAM": 0.0}, {"member": "InP (F-43m)", "note": "A hydrogen-like model gives it in each method.", "r²SCAN+rVV10": 0.01, "HSE06": 0.0, "DD-RSH-CAM": 0.0}, {"member": "In2O3 (Ia-3)", "note": "A hydrogen-like model gives it in each method.", "r²SCAN": 0.03, "HSE06": 0.03, "DD-RSH-CAM": 0.03}, {"member": "ZnInGaO4 (R3m)", "note": "A hydrogen-like model gives it in each method.", "r²SCAN": 0.03, "HSE06": 0.03, "DD-RSH-CAM": 0.03}, {"member": "InAl3As4 (P-43m)", "note": "It rests on a trapped carrier's orbital in r²SCAN.", "r²SCAN": 0.51, "HSE06": 0.47, "DD-RSH-CAM": 0.53}, {"member": "InAlP2 (P-4m2)", "note": "It rests on a trapped carrier's orbital in r²SCAN.", "r²SCAN": 0.6, "HSE06": 0.5, "DD-RSH-CAM": 0.54}, {"member": "InAl3P4 (P-43m)", "note": "It rests on a trapped carrier's orbital in r²SCAN.", "r²SCAN": 0.52, "HSE06": 0.41, "DD-RSH-CAM": 0.47}, {"member": "InAl7N8 (Cm)", "note": "A hydrogen-like model gives it in HSE06. It isn't settled in r²SCAN.", "HSE06": 0.05, "DD-RSH-CAM": 0.07}], "agreement": {"margin": 0.05, "all methods": {"on_each_member's_sign": {"agree": 3, "disagree": 0, "too_close_to_tell": 8}, "on_each_pair's_order": {"agree": 25, "disagree": 0, "too_close_to_tell": 30}}, "DD-RSH-CAM against HSE06": {"on_each_member's_sign": {"agree": 3, "disagree": 0, "too_close_to_tell": 8}, "on_each_pair's_order": {"agree": 26, "disagree": 0, "too_close_to_tell": 29}, "mean_difference": 0.0164, "mean_absolute_difference_as_percent_of_the_mean_size": 12.1, "mean_absolute_difference_in_changes_between_members_as_percent_of_their_mean_size": 12.2}, "r²SCAN against HSE06": {"on_each_member's_sign": {"agree": 3, "disagree": 0, "too_close_to_tell": 3}, "on_each_pair's_order": {"agree": 10, "disagree": 0, "too_close_to_tell": 5}, "mean_difference": 0.0433, "mean_absolute_difference_as_percent_of_the_mean_size": 18.1, "mean_absolute_difference_in_changes_between_members_as_percent_of_their_mean_size": 21.0}, "r²SCAN+rVV10 against HSE06": {"on_each_member's_sign": {"agree": 0, "disagree": 0, "too_close_to_tell": 4}, "on_each_pair's_order": {"agree": 0, "disagree": 0, "too_close_to_tell": 6}, "mean_difference": 0.0025, "mean_absolute_difference_as_percent_of_the_mean_size": null, "mean_absolute_difference_in_changes_between_members_as_percent_of_their_mean_size": null}}}, {"quantity": "formation energy from the elements at 0 K, with the Fermi level in mid-gap, in eV", "methods_and_checks": ["The guest comes from its element at 0 K, and any atom that it replaces returns to its own, so no compound limits their chemical potentials. The Fermi level is in the middle of HSE06's gap, and each method has its own lowest charge there. The elements have r²SCAN's structures and magnetic orders in each method, but for weak moments and moves worth under 0.05 eV, and any change that r²SCAN found in a larger supercell is added in each. Unless it's noted otherwise, the r²SCAN and rev-vdW-DF2 values are VASP's, shifted by our DFT code's difference from it on single points in r²SCAN. The HSE06 value comes from the same code and supercells as its levels, with no dispersion forces. The rev-vdW-DF2 value comes from single points in VASP on r²SCAN's structures and spins, at each charge within 0.5 eV of the lowest in r²SCAN. HSE06's and rev-vdW-DF2's formation energies haven't been checked against measurements."], "members": [{"member": "InN (P6_3mc)", "note": "HSE06's value rests on elemental Hf, and a hybrid is poorly suited to a metal with partly filled d bands.", "r²SCAN": -5.07, "HSE06": -5.11, "rev-vdW-DF2": -4.87}, {"member": "InSb (F-43m)", "note": "HSE06's value rests on elemental Hf, and a hybrid is poorly suited to a metal with partly filled d bands.", "r²SCAN+rVV10": 0.67, "HSE06": 0.73, "rev-vdW-DF2": 0.67}, {"member": "InAs (F-43m)", "note": "HSE06's value rests on elemental Hf, and a hybrid is poorly suited to a metal with partly filled d bands.", "r²SCAN+rVV10": -0.46, "HSE06": -0.47, "rev-vdW-DF2": -0.42}, {"member": "In3AlAs4 (P-43m)", "note": "HSE06's value rests on elemental Hf, and a hybrid is poorly suited to a metal with partly filled d bands.", "r²SCAN+rVV10": -0.24, "HSE06": -0.26, "rev-vdW-DF2": -0.2}, {"member": "InP (F-43m)", "note": "HSE06's value rests on elemental Hf, and a hybrid is poorly suited to a metal with partly filled d bands.", "r²SCAN+rVV10": -0.6, "HSE06": -0.62, "rev-vdW-DF2": -0.55}, {"member": "In2O3 (Ia-3)", "note": "HSE06's value rests on elemental Hf, and a hybrid is poorly suited to a metal with partly filled d bands. The shift of VASP's values is 0.28 eV upwards.", "r²SCAN": -6.78, "HSE06": -6.93, "rev-vdW-DF2": -6.64}, {"member": "ZnInGaO4 (R3m)", "note": "HSE06's value rests on elemental Hf, and a hybrid is poorly suited to a metal with partly filled d bands. The shift of VASP's values is 0.25 eV upwards.", "r²SCAN": -6.05, "HSE06": -6.29, "rev-vdW-DF2": -5.98}, {"member": "InAl3As4 (P-43m)", "note": "HSE06's value rests on elemental Hf, and a hybrid is poorly suited to a metal with partly filled d bands.", "r²SCAN": 0.34, "HSE06": 0.38, "rev-vdW-DF2": 0.42}, {"member": "InAlP2 (P-4m2)", "note": "HSE06's value rests on elemental Hf, and a hybrid is poorly suited to a metal with partly filled d bands.", "r²SCAN": -0.19, "HSE06": -0.16, "rev-vdW-DF2": -0.11}, {"member": "InAl3P4 (P-43m)", "note": "HSE06's value rests on elemental Hf, and a hybrid is poorly suited to a metal with partly filled d bands.", "r²SCAN": -0.17, "HSE06": -0.13, "rev-vdW-DF2": -0.09}, {"member": "InAl7N8 (Cm)", "note": "HSE06's value rests on elemental Hf, and a hybrid is poorly suited to a metal with partly filled d bands.", "r²SCAN": -3.57, "HSE06": -3.51, "rev-vdW-DF2": -3.42}], "agreement": {"margin": 0.1, "all methods": {"on_each_member's_sign": {"agree": 10, "disagree": 0, "too_close_to_tell": 1}, "on_each_pair's_order": {"agree": 53, "disagree": 0, "too_close_to_tell": 2}}, "rev-vdW-DF2 against HSE06": {"on_each_member's_sign": {"agree": 10, "disagree": 0, "too_close_to_tell": 1}, "on_each_pair's_order": {"agree": 53, "disagree": 0, "too_close_to_tell": 2}, "mean_difference": 0.107, "mean_absolute_difference_as_percent_of_the_mean_size": 5.3, "mean_absolute_difference_in_changes_between_members_as_percent_of_their_mean_size": 4.1}, "r²SCAN against HSE06": {"on_each_member's_sign": {"agree": 7, "disagree": 0}, "on_each_pair's_order": {"agree": 20, "disagree": 0, "too_close_to_tell": 1}, "mean_difference": 0.0371, "mean_absolute_difference_as_percent_of_the_mean_size": 2.7, "mean_absolute_difference_in_changes_between_members_as_percent_of_their_mean_size": 3.5}, "r²SCAN+rVV10 against HSE06": {"on_each_member's_sign": {"agree": 4, "disagree": 0}, "on_each_pair's_order": {"agree": 6, "disagree": 0}, "mean_difference": -0.0025, "mean_absolute_difference_as_percent_of_the_mean_size": 5.3, "mean_absolute_difference_in_changes_between_members_as_percent_of_their_mean_size": 5.9}}}]}